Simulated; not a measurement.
{"fragment": "Ru(CH2CHCHCH)", "formula": "RuC4H5", "face": "Ru(10-11)", "about": "Part of a network of reactions for the thermal atomic layer deposition of Ru on itself. The slab was cut from the crystal at rev-vdW-DF2's lattice (a = 2.711, c = 4.276 Å), and is 6.5 Å thick, with its lowest 50% of atoms held. In rev-vdW-DF2 its surface energy is 10% above that of the lowest face that was tried, (0001). In rev-vdW-DF2's tests of this slab with Cl, CO and an adatom, a finer k-mesh than the energies' moved an energy of adsorption by up to 0.02 eV (1.0%), a wider cell (where the site was the same) by 0.008 eV (0.4%), and more held layers by 0.09 eV (4.8%), where the percentages are of those energies' mean size.", "method": "Plane-wave PAW DFT. rev-vdW-DF2 made the structures and vibrations, from starts that learned potentials proposed, and r²SCAN+rVV10, optB88-vdW and RPBE are single points on those structures. optB88-vdW is close kin to rev-vdW-DF2, so their agreement shows little, and RPBE has no dispersion, so it binds large fragments too weakly. A star marks what is adsorbed. Each fragment is alone in its cell on a clean face, where a film that grows is crowded and rough. Energies are electronic, with no zero-point energy unless they say so. The slab is Ru56, with its lowest 28 atoms held, in a cell of 0.93 nm² by 22.5 Å, with a dipole correction. Its k-mesh is 2×2 shifted for structures and 3×3 for energies, which are extrapolated from a Gaussian smearing of 0.2 eV. Each energy had a search for lower electronic states. rev-vdW-DF2's also tested for a magnet, and the other methods have spin only where it found one. Free molecules and solids were relaxed in rev-vdW-DF2 too, in cells and meshes of their own, and each method has one cutoff for them and the slab. Atoms count as bonded within 1.22 times the sum of their covalent radii plus 0.1 Å, and hollows of different stacking aren't told apart. Wavenumbers are with the slab held still, so by the reduced mass the stretch of a bond to one of its atoms is too low, by up to about half where that atom is much the lighter.", "search": "The learned potential PET-MAD relaxed 112 starts, which were made by docking it at random sites. It then tried 96 changes to the lowest. Another learned potential relaxed 144 more starts. DFT relaxed 5 of the proposed structures.", "known_errors": ["Against 9 binding energies of H, O and small molecules on Ru, Rh and Ir, derived from measurements, the mean absolute error was 0.33 eV (29% of the mean size) in rev-vdW-DF2, 0.49 (43%) in r²SCAN+rVV10, 0.33 (29%) in optB88-vdW and 0.29 (25%) in RPBE. In rev-vdW-DF2, all of them were too strong. RPBE's error is mostly that of NH₃ and two alkanes, which it binds too weakly or not at all. In rev-vdW-DF2, 7 differences between them of over 0.2 eV (0.61 on average) were 25% off, and 100% had the right sign. So rev-vdW-DF2 missed our pass mark (0.2 eV and 25%, with differences under 50% off and 85% right in sign). Trends between faces are barely tested. No measured case had a halogen, a precursor or a large ligand, or was on Mo or a compound.", "In all 26 whole reactions that were checked against tabulated enthalpies (of metal halides, carbonyls and RuO₄), all four methods put the way from the gaseous precursor to the film too far uphill, by a mean 1.6 to 1.9 eV a molecule (47% to 57% of the mean size). Their spread doesn't show this error, and how it's shared among the steps is unknown.", "A random 75 early fragments were searched again, about three times as hard and from another seed. In rev-vdW-DF2 that found a state over 0.1 eV lower (3% of a mean formation energy) in 6 of them, by at most 0.8 eV. The larger ones among them had had about 50 to 65 starts on PET-MAD, where later ones have 112."], "first_starts_that_became_something_else_on_PET-MAD": {"RuH(CHCHCHCH)*": 2, "RuH(CH2CCHCH)*": 2, "Ru* + CH2CHCHCH*": 1, "Ru(CH2CHCHC)* + H*": 1, "others": 1}, "formation_energy_eV": {"reaction": "Ru(solid) + 4 CH4(g) → Ru(CH2CHCHCH)* + 5.5 H2(g)", "rev-vdW-DF2": 3.3, "r²SCAN+rVV10": 3.52, "optB88-vdW": 3.38, "RPBE": 4.68, "range": "1.38 eV, 37% of their mean size (0.22 eV without RPBE)", "signs": "agree"}, "in_rev-vdW-DF2": {"bonded": "Ru to 4 Ru; C to 3 Ru; H to 1 Ru; C to 1 Ru", "bonds_to_the_slab_Å": {"Ru1–Ru(s)": [2.42, 2.51, 2.56, 2.6], "C2–Ru(s)": [2.04, 2.17, 2.23], "H3–Ru(s)": [1.89], "C4–Ru(s)": [2.32]}, "own_bonds_Å": {"C2–H3": 1.19, "C2–C4": 1.43, "Ru1–C6": 2.15, "C4–C6": 1.46, "Ru1–C8": 2.12, "C6–C8": 1.43}, "bader_charge_e": -0.39, "bader_charges_e": {"Ru1": 0.2, "C2": -0.4, "C4": -0.08, "C6": -0.11, "C8": -0.17}, "work_function_eV": {"clean": 5.2, "with_it": 4.46}, "d_band_centre_of_the_bonded_atoms_when_clean_eV": -1.38, "largest_move_of_a_slab_atom_Å": 0.16, "wavenumbers_cm-1": "73 107 171 173 192 240 332 389 407 480 485 562 659 699 821 841 876 889 1089 1153 1192 1245 1270 1388 1426 2074 2994 2995 3005 3090", "poses_and_their_eV_above_it_on_the_structures_mesh": [["Ru to 4 Ru; C to 3 Ru; H to 1 Ru; C to 1 Ru", 0.0], ["Ru to 4 Ru; C to 3 Ru; H to 1 Ru; C to 1 Ru", 0.02], ["Ru to 4 Ru; C to 3 Ru; H to 1 Ru", 0.14], ["Ru to 4 Ru; C to 2 Ru; C to 1 Ru", 0.14], ["Ru to 4 Ru; C to 2 Ru; C to 1 Ru (×2)", 0.29]], "structure_Å": "Ru1 0.00 0.00 1.50; C2 -3.39 1.30 1.32; H3 -4.08 2.24 1.56; C4 -2.35 1.23 2.29; H5 -2.13 2.12 2.88; C6 -1.75 -0.03 2.75; H7 -2.36 -0.93 2.64; C8 -0.56 -0.04 3.55; H9 -0.29 -0.96 4.07; H10 -0.22 0.88 4.02; Ru(s) 0.99 -1.35 -0.26; Ru(s) 0.98 1.50 -0.26; Ru(s) -1.61 -1.37 0.07; Ru(s) -1.60 1.51 0.11; Ru(s) -3.91 2.80 -0.24; Ru(s) -3.90 0.09 -0.24"}, "run_times": ["a search for a fragment's poses with the learned potential PET-MAD (66 atoms): 898 s on 16 vCPUs (Intel Xeon).", "relaxations with a learned potential, and not DFT (66 atoms): 21 s on one shared H100.", "rev-vdW-DF2 relaxation of a slab, 6 runs (56 to 66 atoms): 27 to 310 s each on 16 vCPUs (AMD EPYC, Intel Xeon).", "rev-vdW-DF2 single point on a slab, with a search for lower electronic states, 3 runs (56 to 66 atoms): 19 to 279 s each on 16 vCPUs (AMD EPYC).", "r²SCAN+rVV10 single point on a slab, with a search for lower electronic states, 2 runs (56 to 66 atoms): 134 to 140 s each on 16 vCPUs (AMD EPYC).", "optB88-vdW single point on a slab, with a search for lower electronic states, 2 runs (56 to 66 atoms): 38 to 45 s each on 16 vCPUs (AMD EPYC).", "RPBE single point on a slab, with a search for lower electronic states, 2 runs (56 to 66 atoms): 37 to 65 s each on 16 vCPUs (AMD EPYC, Intel Xeon).", "rev-vdW-DF2 force constants of an adsorbate by finite differences in the DFT code, 2 runs (66 atoms): 311 to 407 s each on 16 vCPUs (AMD EPYC)."]}